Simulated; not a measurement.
{"formula": "BaNiF4", "space_group": "Cmc2_1", "property": "magnetic ground state among collinear orders", "method": {"name": "r²SCAN+U (U = 2.4 eV on Ni)", "program": "dft", "known_error": "On oxides and halides with a U in our tests, it told rightly whether a magnet has a net moment or is an antiferromagnet in 158 of 184, missed measured ordered moments by 0.3 μB on average, and gave an order to 10 of 11 that really have none."}, "notes": ["The moments are spins alone, and a site's is that within a sphere whose radius is about 0.4 of its atom's shortest bond.", "A label such as F2 counts that element's sites, in the structure's order.", "In our tests on five chlorides and bromides, the gap in r²SCAN with a U was up to 1.5 eV too narrow. We have tested no fluoride, whose gap may be several eV too narrow."], "caution": "Some of these results are doubtful; see the notes after them.", "structure": {"cell": {"a": 4.171, "b": 14.468, "c": 5.801}, "sites": [["Ba", "4a", 0, 0.1453, 0], ["Ni", "4a", 0, 0.4117, 0.0376], ["F", "4a", 0, 0.0802, 0.542], ["F", "4a", 0, 0.3014, 0.2374], ["F", "4a", 0, 0.3317, 0.7665], ["F", "4a", 0, 0.4739, 0.3517]], "relaxed_in": "r²SCAN+U (U = 2.4 eV on Ni)", "starting_structure": "a measured one from the Crystallography Open Database"}, "values": {"magnetic_order": "antiferromagnetic", "kind_of_order_is_decided_in_this_method": true, "net_moment_μB_per_formula_unit": 0.0, "site_moments_μB": {"Ni": [1.73, -1.73], "F2": [0.03, -0.03], "F3": [0.03, -0.03]}, "list_of_orders": [{"order": "the ground state's order (spins opposed in all of the Ni–Ni pairs at 3.87 Å, all at 4.17 Å and half at 5.89 Å)", "energy_meV_per_magnetic_atom": -30}, {"order": "spins opposed in half of the Ni–Ni pairs at 3.87 Å, all at 4.17 Å and half at 5.89 Å", "energy_meV_per_magnetic_atom": -25}, {"order": "spins opposed in none of the Ni–Ni pairs at 3.87 Å, all at 4.17 Å and half at 5.89 Å", "energy_meV_per_magnetic_atom": -19.4}, {"order": "spins opposed in all of the Ni–Ni pairs at 3.87 Å, none at 4.17 Å and none at 5.89 Å", "energy_meV_per_magnetic_atom": -11.3}, {"order": "parallel spins", "energy_meV_per_magnetic_atom": 0}]}, "measured": ["The measured magnetic order is antiferromagnetic, with neighbouring moments antiparallel within puckered sheets, at 4.2 K, by neutron diffraction, on a powder (Cox et al., Journal of Applied Physics, 1970).", "The measured ordered moment of its Ni atoms is about 2 μB, at 4.2 K, by neutron diffraction, on a powder (Cox et al., Journal of Applied Physics, 1970).", "A real order can be non-collinear, or repeat over a longer distance than any of the few arrangements that are calculated.", "An ordered moment that is measured by neutrons includes the orbital part, and in an antiferromagnet is lowered by zero-point fluctuations of the spins, while a calculated one is the spin within a sphere."], "ground_state": {"method": "r²SCAN+U", "program": "dft", "energy_above_hull_meV_per_atom": 2}, "notes_on_the_results": {"notes": ["By their coarse meshes of k-points, the list's energies can be several meV off.", "Spins are opposed in all of the Ni–Ni pairs at 3.87 Å and in all at 4.17 Å. The spins form alternating (112) layers, 2.3 Å apart. The pairs that F bridges at over 140° are Ni–F–Ni at 3.87 Å (149°) and 4.17 Å (173°), all opposed.", "This is the lowest state found from nine collinear starts. The list's distances and energies, per Ni, are from rougher runs with fewer k-points, on the structure relaxed from parallel spins. With the full k-points, and relaxed only where that promised a gain, this state lies 30 meV per Ni below parallel spins. The list leaves out further states, from −11.1 up."]}}